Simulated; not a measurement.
{"material": "amorphous SiO₂/largely crystalline HfO₂ with an oxide layer of 75% Al and 25% Zr", "family": "dipole layers between amorphous silica and largely crystalline hafnia", "design": {"dopant": "Al", "codopant": "Zr", "share": 25}, "added_cations_1e14_per_cm2": {"Al": 5.44, "Zr": 1.81}, "method": "Learned potentials made this structure. NEP89 quenched the two films, and PET-MAD relaxed them, and then, with every mass set to 25 u, melted the middle of the stack at 5000 K, held it at 3200 K for 4.5 ps, cooled it to 1400 K in 9 ps and then to 100 K, and relaxed it. r²SCAN at 500 eV (PAW, Γ point, dipole correction) then relaxed it for up to 12 steps, towards 0.12 eV/Å. Atoms tagged 0 stayed where the potentials put them, and those tagged 2 moved as one body. The undoped stacks' and crystalline oxides' values were calculated beforehand in the DFT code, with the same PAW files. A threshold shift is the vacuum step of a blank, which is the same stack with a layer of HfO₂, less this stack's.", "check_against_measurements": "This method missed its check: for six elements, differences between mean shifts were 0.32 V off, where 0.25 was allowed and predicting no change gives 0.44. That supports a large change's direction, and not its size. The other quantities are unchecked. Measured with Al alone, in other stacks: +40 mV for each 10¹⁴/cm² (Suarez-Segovia et al., IEEE Electron Device Letters), and +0.12 V for 0.56 nm of its oxide (Zheng et al., IEEE Transactions on Electron Devices, 2022). No measured shift was compared for Zr.", "limits": "There is no silicon channel, gate metal or fixed charge, and the layer was put at the interface by hand. The potentials have no explicit long-range electrostatics. PET-MAD's energies favour large dipoles more than r²SCAN's do, so it probably exaggerates differences between layers. The slab's free faces can set its gap. The melt's height is fixed by an assumed volume for each oxide, which the added thickness mostly repeats.", "note": "This is one small glass. Its step scatters from glass to glass by 0.6 to 1.2 V, depending on the layer, so only the mean of many is a prediction. A state's shares are as the DFT code divides it among the atoms, and another division would give other shares.", "zero_of_the_shifts": "The blank only adds HfO₂ to HfO₂, which should shift nothing, yet its vacuum step lies 0.26 ± 0.05 V from that of the stack with no layer, for an unknown cause. So the zero of these shifts is unsure by about that much, and those from the blank were mostly more negative than the measured ones.", "threshold_shift_of_all_cells_V": {"mean": 0.137, "standard_error": 0.077, "cells": 126, "mean_from_the_stack_with_no_layer": 0.397}, "r2SCAN": {"vacuum_step_hafnia_less_silica_eV": -2.091, "slab_gap_eV": 4.246, "highest_filled_state_shares": {"O": 0.96, "Si": 0.03, "Hf": 0.0, "Al": 0.01, "Zr": 0.0}, "lowest_empty_state_shares": {"O": 0.4, "Si": 0.0, "Hf": 0.58, "Al": 0.0, "Zr": 0.02}, "threshold_shift_V": 0.591, "largest_force_left_eV_per_angstrom": 0.11, "dopants": {"Al": {"effective_coordination_number": 4.14, "oxygen_bond_angstrom": 1.786, "share_of_its_oxygens_on_Si": 0.32, "share_of_its_oxygens_on_Hf": 0.64}, "Zr": {"effective_coordination_number": 4.47, "oxygen_bond_angstrom": 2.06, "share_of_its_oxygens_on_Si": 0.2, "share_of_its_oxygens_on_Hf": 0.7}}, "Si_O_Si_bridges": 43, "oxygens_on_one_Si": 10, "O_O_bonds": 0}, "structure_from_the_learned_potentials": {"cell_angstrom": [10.5, 10.5, 29.0], "elements": "O Si O O O O Si O O O Si O O O Si O O Si O Si O Si O O O Si O Si Si O Si Si O O O O Si O O O O O Si O O O O O Si Si Si Si O O O O O O O O Si O O Si Si Si O O Si O Si O O Hf O Hf Hf Hf Hf O Hf O Hf Hf O O Hf O Hf O Hf O Hf O O Hf O O O Hf O Hf O O O O O O O O O O Hf O O O O O O O O O O O Hf Hf Hf O Hf O O Hf O O O O Hf O Hf O Hf O O O O Al O Al Al O O O Al O O O O Al O Zr Zr O Al O O", "tags": "010100001001101001000101011101000010001111011110110101011011111010010011112211221221121212112222111112212221122121222111122212211112121112222121111111111111111111111", "positions_angstrom": [[2.121, 7.28, 5.41], [6.297, 8.574, 10.125], [10.264, 1.556, 8.145], [7.58, 6.371, 13.947], [2.691, 8.242, 7.9], [8.355, 8.876, 6.965], [4.831, 10.38, 6.294], [0.05, 10.174, 6.185], [7.509, 3.938, 15.084], [6.27, 8.581, 8.533], [0.687, 0.964, 6.922], [2.541, 9.095, 11.784], [1.321, 2.476, 10.232], [10.127, 7.461, 5.782], [2.226, 7.517, 11.528], [0.096, 8.623, 8.197], [5.405, 4.219, 6.56], [6.145, 5.55, 10.146], [1.073, 3.748, 7.75], [0.381, 2.865, 8.905], [3.674, 9.359, 5.716], [9.044, 5.011, 10.289], [3.021, 3.514, 5.887], [9.241, 8.201, 12.056], [0.8, 4.905, 5.426], [9.886, 6.81, 11.615], [1.203, 9.174, 17.219], [3.738, 1.113, 13.708], [0.868, 6.426, 5.994], [7.523, 4.773, 9.877], [1.425, 3.586, 6.175], [3.498, 0.993, 8.517], [4.831, 1.484, 5.82], [4.603, 10.494, 7.887], [2.695, 1.914, 12.746], [6.742, 6.724, 6.803], [9.913, 8.779, 6.735], [4.023, 2.496, 8.119], [3.391, 0.623, 10.101], [2.713, 4.196, 11.573], [7.458, 9.571, 10.697], [9.73, 6.5, 9.982], [6.857, 8.356, 7.047], [5.283, 4.74, 11.21], [3.516, 6.622, 11.796], [9.754, 3.783, 9.583], [6.539, 7.047, 10.614], [1.055, 6.288, 7.613], [3.975, 5.069, 12.088], [7.037, 7.848, 14.333], [1.317, 7.613, 8.503], [8.066, 9.34, 12.186], [0.813, 2.128, 5.772], [0.904, 6.854, 12.373], [2.126, 0.716, 7.664], [4.494, 0.214, 12.564], [9.89, 5.091, 14.503], [6.137, 9.443, 6.051], [9.212, 5.332, 11.913], [1.652, 7.373, 10.04], [3.805, 10.035, 11.262], [0.491, 3.125, 12.742], [4.438, 4.916, 13.604], [5.452, 5.758, 7.174], [8.332, 5.333, 14.942], [3.242, 7.932, 6.382], [4.287, 6.706, 6.567], [4.841, 9.019, 10.607], [4.372, 2.923, 6.576], [5.309, 5.519, 8.78], [1.765, 2.893, 11.793], [5.676, 7.88, 15.158], [8.939, 9.4, 17.79], [7.74, 5.689, 18.215], [2.466, 3.363, 21.568], [4.216, 4.777, 22.054], [3.873, 5.838, 18.353], [9.385, 2.973, 19.433], [4.216, 10.024, 22.068], [5.97, 5.889, 21.774], [5.97, 8.305, 19.53], [9.464, 3.359, 21.572], [0.716, 4.775, 22.054], [2.494, 8.686, 19.082], [4.445, 4.632, 19.839], [2.465, 0.637, 21.772], [9.332, 8.516, 19.546], [4.214, 8.65, 23.54], [9.907, 8.185, 16.394], [7.712, 3.402, 23.527], [2.336, 8.882, 15.494], [9.396, 4.359, 17.968], [9.466, 2.108, 23.156], [2.465, 8.611, 21.584], [4.212, 3.405, 23.525], [0.717, 10.023, 22.068], [0.689, 6.445, 16.318], [7.669, 4.476, 19.924], [0.625, 1.907, 19.282], [0.666, 5.42, 18.026], [9.803, 6.982, 18.368], [7.718, 4.775, 22.058], [0.715, 6.209, 23.585], [7.647, 9.791, 19.924], [4.216, 0.966, 23.585], [5.963, 3.365, 21.57], [5.963, 8.612, 21.585], [0.651, 4.414, 19.949], [7.578, 1.899, 19.597], [0.716, 0.965, 23.586], [0.718, 3.404, 23.525], [5.686, 1.538, 17.779], [2.466, 7.356, 23.164], [6.446, 4.041, 17.643], [7.721, 6.209, 23.588], [9.466, 0.632, 21.777], [5.968, 0.637, 21.774], [4.159, 7.457, 19.654], [2.028, 6.76, 18.752], [6.812, 8.656, 12.97], [0.708, 9.375, 19.881], [9.467, 5.887, 21.77], [9.464, 8.608, 21.583], [4.216, 6.21, 23.584], [5.968, 3.149, 19.432], [7.714, 10.022, 22.07], [5.966, 2.113, 23.155], [2.389, 4.251, 18.026], [2.311, 2.915, 19.489], [2.623, 1.139, 17.926], [4.199, 2.116, 19.765], [2.467, 2.114, 23.154], [4.192, 9.923, 19.686], [2.464, 5.889, 21.769], [9.23, 1.595, 17.795], [6.135, 9.368, 17.768], [7.576, 0.448, 18.075], [7.716, 0.964, 23.59], [9.467, 7.355, 23.164], [0.716, 8.65, 23.54], [5.968, 7.358, 23.165], [7.666, 7.192, 19.669], [7.711, 8.649, 23.541], [7.442, 0.977, 15.841], [4.794, 1.991, 14.629], [4.218, 0.818, 18.57], [0.648, 2.58, 15.79], [5.339, 8.101, 16.793], [3.477, 5.544, 14.874], [8.203, 8.724, 15.164], [3.632, 8.479, 17.102], [4.139, 5.508, 16.446], [8.589, 10.494, 14.822], [8.354, 6.262, 16.324], [1.874, 4.846, 14.516], [2.951, 0.086, 14.728], [10.109, 10.437, 15.691], [0.567, 3.668, 14.396], [5.872, 6.796, 17.936], [6.25, 2.617, 15.868], [0.587, 1.107, 17.047], [2.77, 7.169, 14.574], [0.996, 6.434, 14.501], [0.503, 8.208, 14.681], [8.554, 0.081, 13.08]]}, "structure_after_r2SCAN": {"cell_angstrom": [10.5, 10.5, 29.0], "elements": "O Si O O O O Si O O O Si O O O Si O O Si O Si O Si O O O Si O Si Si O Si Si O O O O Si O O O O O Si O O O O O Si Si Si Si O O O O O O O O Si O O Si Si Si O O Si O Si O O Hf O Hf Hf Hf Hf O Hf O Hf Hf O O Hf O Hf O Hf O Hf O O Hf O O O Hf O Hf O O O O O O O O O O Hf O O O O O O O O O O O Hf Hf Hf O Hf O O Hf O O O O Hf O Hf O Hf O O O O Al O Al Al O O O Al O O O O Al O Zr Zr O Al O O", "tags": "010100001001101001000101011101000010001111011110110101011011111010010011112211221221121212112222111112212221122121222111122212211112121112222121111111111111111111111", "positions_angstrom": [[2.121, 7.28, 5.41], [6.192, 8.568, 10.11], [10.264, 1.556, 8.145], [7.252, 6.443, 13.81], [2.691, 8.242, 7.9], [8.355, 8.876, 6.965], [4.831, 10.38, 6.294], [0.05, 10.174, 6.185], [7.15, 4.001, 14.961], [6.27, 8.581, 8.533], [0.687, 0.964, 6.922], [2.4, 9.102, 11.727], [1.264, 2.444, 10.22], [10.127, 7.461, 5.782], [2.081, 7.522, 11.534], [0.096, 8.623, 8.197], [5.405, 4.219, 6.56], [6.082, 5.545, 10.176], [1.073, 3.748, 7.75], [0.381, 2.865, 8.905], [3.674, 9.359, 5.716], [8.972, 5.019, 10.255], [3.021, 3.514, 5.887], [9.017, 8.24, 12.036], [0.8, 4.905, 5.426], [9.694, 6.88, 11.544], [0.764, 9.249, 17.145], [3.463, 1.075, 13.662], [0.868, 6.426, 5.994], [7.442, 4.728, 9.914], [1.425, 3.586, 6.175], [3.498, 0.993, 8.517], [4.831, 1.484, 5.82], [4.603, 10.494, 7.887], [2.431, 1.85, 12.697], [6.742, 6.724, 6.803], [9.913, 8.779, 6.735], [4.023, 2.496, 8.119], [3.346, 0.632, 10.091], [2.595, 4.177, 11.569], [7.316, 9.627, 10.633], [9.562, 6.554, 9.921], [6.857, 8.356, 7.047], [5.173, 4.783, 11.247], [3.356, 6.623, 11.846], [9.755, 3.83, 9.558], [6.467, 7.052, 10.626], [1.055, 6.288, 7.613], [3.834, 5.072, 12.09], [6.676, 7.905, 14.214], [1.317, 7.613, 8.503], [7.856, 9.4, 12.134], [0.813, 2.128, 5.772], [0.698, 6.937, 12.33], [2.126, 0.716, 7.664], [4.31, 0.194, 12.575], [9.531, 5.152, 14.427], [6.137, 9.443, 6.051], [9.096, 5.381, 11.873], [1.582, 7.31, 10.032], [3.692, 10.015, 11.235], [0.283, 3.186, 12.643], [4.191, 4.912, 13.638], [5.452, 5.758, 7.174], [7.964, 5.396, 14.827], [3.242, 7.932, 6.382], [4.287, 6.706, 6.567], [4.721, 8.99, 10.577], [4.372, 2.923, 6.576], [5.309, 5.519, 8.78], [1.601, 2.906, 11.77], [5.299, 7.889, 15.014], [8.456, 9.471, 17.664], [7.243, 5.756, 18.088], [1.92, 3.407, 21.425], [3.671, 4.821, 21.911], [3.349, 5.929, 18.246], [8.869, 3.025, 19.297], [3.67, 10.068, 21.924], [5.425, 5.933, 21.631], [5.461, 8.362, 19.384], [8.919, 3.403, 21.429], [0.17, 4.818, 21.911], [1.971, 8.737, 19.005], [3.913, 4.679, 19.7], [1.92, 0.681, 21.628], [8.81, 8.579, 19.408], [3.669, 8.694, 23.396], [9.481, 8.26, 16.294], [7.166, 3.446, 23.384], [1.918, 8.923, 15.423], [8.89, 4.418, 17.847], [8.921, 2.152, 23.013], [1.92, 8.655, 21.441], [3.667, 3.449, 23.382], [0.171, 10.067, 21.924], [0.284, 6.532, 16.226], [7.136, 4.536, 19.786], [0.131, 1.981, 19.159], [0.156, 5.488, 17.912], [9.315, 7.045, 18.26], [7.172, 4.819, 21.914], [0.17, 6.253, 23.442], [7.11, 9.846, 19.788], [3.671, 1.01, 23.441], [5.418, 3.409, 21.427], [5.418, 8.656, 21.441], [0.13, 4.47, 19.814], [7.059, 1.955, 19.476], [0.171, 1.009, 23.443], [0.173, 3.447, 23.382], [5.192, 1.602, 17.655], [1.921, 7.4, 23.02], [5.974, 4.099, 17.504], [7.176, 6.253, 23.445], [8.92, 0.676, 21.633], [5.422, 0.681, 21.631], [3.656, 7.514, 19.57], [1.497, 6.831, 18.672], [6.543, 8.741, 12.858], [0.175, 9.449, 19.768], [8.922, 5.931, 21.627], [8.919, 8.652, 21.44], [3.67, 6.254, 23.44], [5.454, 3.198, 19.292], [7.169, 10.066, 21.926], [5.421, 2.157, 23.012], [1.883, 4.343, 17.892], [1.817, 2.992, 19.343], [2.128, 1.267, 17.78], [3.69, 2.166, 19.641], [1.921, 2.157, 23.01], [3.664, 9.992, 19.523], [1.919, 5.933, 21.626], [8.731, 1.659, 17.689], [5.654, 9.41, 17.603], [7.076, 0.504, 17.949], [7.171, 1.008, 23.446], [8.922, 7.399, 23.02], [0.171, 8.694, 23.396], [5.422, 7.402, 23.022], [7.164, 7.251, 19.545], [7.166, 8.693, 23.398], [7.012, 1.041, 15.74], [4.436, 2.029, 14.573], [3.708, 0.896, 18.419], [0.191, 2.652, 15.677], [4.881, 8.111, 16.636], [3.115, 5.614, 14.776], [7.794, 8.799, 15.079], [3.178, 8.448, 17.001], [3.7, 5.601, 16.366], [8.179, 10.576, 14.75], [7.922, 6.32, 16.209], [1.518, 4.922, 14.436], [2.657, 0.074, 14.678], [9.693, 10.491, 15.609], [0.219, 3.745, 14.287], [5.386, 6.848, 17.834], [5.859, 2.72, 15.763], [0.116, 1.193, 16.953], [2.401, 7.24, 14.488], [0.631, 6.506, 14.414], [0.094, 8.269, 14.594], [8.29, 0.157, 13.021]]}, "run_times": ["melt and quench of 2 cells with the learned potential PET-MAD, 64 runs (165 atoms): 2,112 to 6,407 s each on 4 vCPUs (AMD EPYC, Intel Xeon).", "r²SCAN relaxation, 128 runs (165 atoms): 99 to 1,020 s each on 16 vCPUs (AMD EPYC, Intel Xeon).", "HSE06 single point, 3 runs (165 atoms): 383 to 416 s each on 16 vCPUs (AMD EPYC)."]}